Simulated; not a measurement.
{"series": "A metal's adatom takes a ligand from the terrace and desorbs (the metal and its face: Ta on Ta(110); the element that it takes: F; the atoms of that element that it already has: 2; its other ligands, which are O atoms: 0)", "what_changes": "the atoms of that element on the cell's terrace", "about": "These values are gathered from the members' own records, and the series may have further members that aren't given here. A pair of members is compared in the methods that have both. The methods disagree on it if two put it in opposite orders, each by more than any stated margin, and it's otherwise too close to tell if one is within that margin. Signs are counted likewise. A percentage is null where the mean size is within the margin. Agreement between methods doesn't show that they're right.", "quantities": [{"quantity": "the barrier to the ligand's uptake, from the lowest earlier minimum, in eV", "methods_and_checks": ["Plane-wave PAW DFT on slabs in the DFT code, with no zero-point terms. A learned potential proposed the structures, r²SCAN+rVV10 converged them, and any other method is a single point on those. This sort of step hasn't been checked against measurements. In a related check of 14 measured bonds of H, O, Cl and I atoms to metals, r²SCAN+rVV10 overbound by a mean 12% (28% in the four with a halogen), where RPBE erred by 5%. RPBE has no dispersion term, so can put a state that dispersion binds, as it does a large adsorbed molecule, far too high. The methods' agreement is therefore also counted without it. Each member's path starts from just one arrangement. So a difference of several tenths of an eV, or as much as a barrier itself, may only reflect the side from which the ligand comes, or a missed path."], "members": [{"member": "1", "note": "Its own record lists a doubt.", "r²SCAN+rVV10": 1.02, "rev-vdW-DF2": 0.89, "RPBE": 0.87}, {"member": "4", "note": "Its own record lists a doubt. It counts from a form of the surface 0.10 eV below the prepared one. The barrier counts from before a move of 2.5 Å to the path's start, whose own saddle wasn't located. Its path ends 0.30 eV above the lowest adsorbed product found. ", "r²SCAN+rVV10": 1.15, "rev-vdW-DF2": 1.06, "RPBE": 1.05}, {"member": "9", "note": "Its own record lists a doubt. Its path ends 0.24 eV above the lowest adsorbed product found.", "r²SCAN+rVV10": 1.08, "rev-vdW-DF2": 0.94, "RPBE": 0.87}], "agreement": {"margin": 0.03, "all methods but RPBE": {"on_each_member's_sign": {"agree": 3, "disagree": 0}, "on_each_pair's_order": {"agree": 3, "disagree": 0}}, "all methods": {"on_each_member's_sign": {"agree": 3, "disagree": 0}, "on_each_pair's_order": {"agree": 2, "disagree": 0, "too_close_to_tell": 1}}, "rev-vdW-DF2 against r²SCAN+rVV10": {"on_each_member's_sign": {"agree": 3, "disagree": 0}, "on_each_pair's_order": {"agree": 3, "disagree": 0}, "mean_difference": -0.12, "mean_absolute_difference_as_percent_of_the_mean_size": 11.1, "mean_absolute_difference_in_changes_between_members_as_percent_of_their_mean_size": 38.5}, "RPBE against r²SCAN+rVV10": {"on_each_member's_sign": {"agree": 3, "disagree": 0}, "on_each_pair's_order": {"agree": 2, "disagree": 0, "too_close_to_tell": 1}, "mean_difference": -0.153, "mean_absolute_difference_as_percent_of_the_mean_size": 14.2, "mean_absolute_difference_in_changes_between_members_as_percent_of_their_mean_size": 84.6}}}, {"quantity": "the reaction energy of the ligand's uptake, to the lowest adsorbed product found, in eV", "methods_and_checks": ["Plane-wave PAW DFT on slabs in the DFT code, with no zero-point terms. A learned potential proposed the structures, r²SCAN+rVV10 converged them, and any other method is a single point on those. This sort of step hasn't been checked against measurements. In a related check of 14 measured bonds of H, O, Cl and I atoms to metals, r²SCAN+rVV10 overbound by a mean 12% (28% in the four with a halogen), where RPBE erred by 5%. RPBE has no dispersion term, so can put a state that dispersion binds, as it does a large adsorbed molecule, far too high. The methods' agreement is therefore also counted without it."], "members": [{"member": "1", "note": "Its own record lists a doubt.", "r²SCAN+rVV10": 0.77, "rev-vdW-DF2": 0.54, "RPBE": 0.29}, {"member": "4", "note": "Its own record lists a doubt. It counts from a form of the surface 0.10 eV below the prepared one.", "r²SCAN+rVV10": 0.78, "rev-vdW-DF2": 0.61, "RPBE": 0.37}, {"member": "9", "note": "Its own record lists a doubt.", "r²SCAN+rVV10": 0.58, "rev-vdW-DF2": 0.45, "RPBE": 0.13}], "agreement": {"margin": 0.03, "all methods but RPBE": {"on_each_member's_sign": {"agree": 3, "disagree": 0}, "on_each_pair's_order": {"agree": 2, "disagree": 0, "too_close_to_tell": 1}}, "all methods": {"on_each_member's_sign": {"agree": 3, "disagree": 0}, "on_each_pair's_order": {"agree": 2, "disagree": 0, "too_close_to_tell": 1}}, "rev-vdW-DF2 against r²SCAN+rVV10": {"on_each_member's_sign": {"agree": 3, "disagree": 0}, "on_each_pair's_order": {"agree": 2, "disagree": 0, "too_close_to_tell": 1}, "mean_difference": -0.177, "mean_absolute_difference_as_percent_of_the_mean_size": 24.9, "mean_absolute_difference_in_changes_between_members_as_percent_of_their_mean_size": 50.0}, "RPBE against r²SCAN+rVV10": {"on_each_member's_sign": {"agree": 3, "disagree": 0}, "on_each_pair's_order": {"agree": 2, "disagree": 0, "too_close_to_tell": 1}, "mean_difference": -0.447, "mean_absolute_difference_as_percent_of_the_mean_size": 62.9, "mean_absolute_difference_in_changes_between_members_as_percent_of_their_mean_size": 35.0}}}, {"quantity": "the desorption energy of the lowest adsorbed product found, in eV", "methods_and_checks": ["Plane-wave PAW DFT on slabs in the DFT code, with no zero-point terms. A learned potential proposed the structures, r²SCAN+rVV10 converged them, and any other method is a single point on those. This sort of step hasn't been checked against measurements. In a related check of 14 measured bonds of H, O, Cl and I atoms to metals, r²SCAN+rVV10 overbound by a mean 12% (28% in the four with a halogen), where RPBE erred by 5%. RPBE has no dispersion term, so can put a state that dispersion binds, as it does a large adsorbed molecule, far too high. The methods' agreement is therefore also counted without it."], "members": [{"member": "1", "note": "Its own record lists a doubt.", "r²SCAN+rVV10": 3.97, "rev-vdW-DF2": 3.47, "RPBE": 2.6}, {"member": "4", "note": "Its own record lists a doubt.", "r²SCAN+rVV10": 3.97, "rev-vdW-DF2": 3.47, "RPBE": 2.58}, {"member": "9", "note": "Its own record lists a doubt.", "r²SCAN+rVV10": 3.62, "rev-vdW-DF2": 3.09, "RPBE": 2.13}], "agreement": {"margin": 0.03, "all methods but RPBE": {"on_each_member's_sign": {"agree": 3, "disagree": 0}, "on_each_pair's_order": {"agree": 2, "disagree": 0, "too_close_to_tell": 1}}, "all methods": {"on_each_member's_sign": {"agree": 3, "disagree": 0}, "on_each_pair's_order": {"agree": 2, "disagree": 0, "too_close_to_tell": 1}}, "rev-vdW-DF2 against r²SCAN+rVV10": {"on_each_member's_sign": {"agree": 3, "disagree": 0}, "on_each_pair's_order": {"agree": 2, "disagree": 0, "too_close_to_tell": 1}, "mean_difference": -0.51, "mean_absolute_difference_as_percent_of_the_mean_size": 13.2, "mean_absolute_difference_in_changes_between_members_as_percent_of_their_mean_size": 8.6}, "RPBE against r²SCAN+rVV10": {"on_each_member's_sign": {"agree": 3, "disagree": 0}, "on_each_pair's_order": {"agree": 2, "disagree": 0, "too_close_to_tell": 1}, "mean_difference": -1.42, "mean_absolute_difference_as_percent_of_the_mean_size": 36.8, "mean_absolute_difference_in_changes_between_members_as_percent_of_their_mean_size": 34.3}}}, {"quantity": "the reaction energy, to the product in the gas, in eV", "methods_and_checks": ["Plane-wave PAW DFT on slabs in the DFT code, with no zero-point terms. A learned potential proposed the structures, r²SCAN+rVV10 converged them, and any other method is a single point on those. This sort of step hasn't been checked against measurements. In a related check of 14 measured bonds of H, O, Cl and I atoms to metals, r²SCAN+rVV10 overbound by a mean 12% (28% in the four with a halogen), where RPBE erred by 5%. RPBE has no dispersion term, so can put a state that dispersion binds, as it does a large adsorbed molecule, far too high. The methods' agreement is therefore also counted without it."], "members": [{"member": "1", "note": "Its own record lists a doubt.", "r²SCAN+rVV10": 4.73, "rev-vdW-DF2": 4.02, "RPBE": 2.89}, {"member": "4", "note": "Its own record lists a doubt. It counts from a form of the surface 0.10 eV below the prepared one.", "r²SCAN+rVV10": 4.75, "rev-vdW-DF2": 4.08, "RPBE": 2.95}, {"member": "9", "note": "Its own record lists a doubt.", "r²SCAN+rVV10": 4.19, "rev-vdW-DF2": 3.54, "RPBE": 2.26}], "agreement": {"margin": 0.03, "all methods but RPBE": {"on_each_member's_sign": {"agree": 3, "disagree": 0}, "on_each_pair's_order": {"agree": 2, "disagree": 0, "too_close_to_tell": 1}}, "all methods": {"on_each_member's_sign": {"agree": 3, "disagree": 0}, "on_each_pair's_order": {"agree": 2, "disagree": 0, "too_close_to_tell": 1}}, "rev-vdW-DF2 against r²SCAN+rVV10": {"on_each_member's_sign": {"agree": 3, "disagree": 0}, "on_each_pair's_order": {"agree": 2, "disagree": 0, "too_close_to_tell": 1}, "mean_difference": -0.677, "mean_absolute_difference_as_percent_of_the_mean_size": 14.9, "mean_absolute_difference_in_changes_between_members_as_percent_of_their_mean_size": 10.7}, "RPBE against r²SCAN+rVV10": {"on_each_member's_sign": {"agree": 3, "disagree": 0}, "on_each_pair's_order": {"agree": 2, "disagree": 0, "too_close_to_tell": 1}, "mean_difference": -1.86, "mean_absolute_difference_as_percent_of_the_mean_size": 40.7, "mean_absolute_difference_in_changes_between_members_as_percent_of_their_mean_size": 23.2}}}]}